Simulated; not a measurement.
{"formula": "Y2ScIn3", "space_group": "P4/mmm", "property": "Bader charges", "method": {"name": "r²SCAN, with Bader's analysis of the density", "program": "our DFT code", "known_error": "In our tests on over 100 crystals, our DFT code's and VASP's mean charges of an element differed by 0.01 e in the median, and by about 0.3 e at most, in perchlorates, where our DFT code's match a calculation with all the electrons."}, "notes": ["Sites are numbered by element in the order of the structure's list, and are given only where an element's atoms differ by 0.05 e or more.", "A Bader charge is not an oxidation state: in a salt it's usually smaller, and in an alloy it also counts how the atoms share the space.", "Our own script averages the atoms' charges, and gives any maximum of the density on a bond between two like atoms of a non-metal or metalloid to those atoms.", "Electrons between the atoms, as in an electride, count as an atom's unless the density has a maximum there."], "caution": "The crystal's structure or ground state is in some doubt; see the notes after the results.", "values": {"mean_charges_e": {"Y": 1.38, "Sc": 1.34, "In": -1.37}, "charges_of_unlike_sites_e": {"In1": -1.41, "In2": -1.35}, "mean_basin_volumes_Å3": {"Y": 18.6, "Sc": 13.7, "In": 33.2}}, "structure": {"cell": {"a": 3.678, "c": 11.118}, "sites": [["Y", "2g", 0, 0, 0.3252], ["Sc", "1a", 0, 0, 0], ["In", "1d", 0.5, 0.5, 0.5], ["In", "2h", 0.5, 0.5, 0.1495]], "relaxed_in": "r²SCAN", "starting_structure": "a calculated one from the Alexandria database"}, "ground_state": {"method": "r²SCAN", "program": "our DFT code", "energy_above_hull_meV_per_atom": 31, "magnetic_order": "none"}, "notes_on_the_results": {"notes": ["The remaining notes are on the crystal's structure and ground state.", "Started from a learned potential's guess instead, DFT relaxes the crystal into another form, with space group P4/mmm and 24.95 Å³ per atom, which is 10 meV per atom lower, and which the energy above the hull doesn't count."]}, "run_times": {"this_property": ["Our DFT code, r²SCAN single point with Bader charges (6 atoms, 588 k-points): 16 s on 4 vCPUs (AMD EPYC)."]}}